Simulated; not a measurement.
{"series": "Capture at the levels of Fe_Sn in rutile SnO₂", "what_changes": "the charge", "about": "These values are gathered from the members' own records, and the series may have further members that aren't given here. A pair of members is compared in the methods that have both. The methods disagree on it if two put it in opposite orders, each by more than any stated margin, and it's otherwise too close to tell if one is within that margin. Signs are counted likewise. A percentage is null where the mean size is within the margin. Agreement between methods doesn't show that they're right.", "quantities": [{"quantity": "the level above the valence band, in eV", "methods_and_checks": ["DFT, in supercells of 120 to 224 sites, with the screened hybrid HSE06, r²SCAN with 1/ε∞ of exact exchange (DD-r²SCAN), the middle-range hybrid HISS and plain r²SCAN. Each has its own band edges and its own curves, along the line between the two charges' minima. A small v is a vacancy. HSE06's levels passed their lab check, missing 55 measured ones, mostly in Si, Ge and GaN, by 0.13 eV on average (10% of the gap), while HISS's and r²SCAN's failed it. HSE06's differences within a host missed by 0.14 eV, nearly their own mean size, its only three in oxides were about 0.4 eV too shallow, and no gate oxide or silicon nitride was checked."], "members": [{"member": "(+1/0)", "note": "Its own record has further notes.", "DD-r²SCAN": 0.83, "HISS": 0.76, "r²SCAN": 0.47}, {"member": "(0/-1)", "HSE06": 0.93, "DD-r²SCAN": 1.14, "HISS": 1.06, "r²SCAN": 0.77}]}, {"quantity": "the mean of the two charges' relaxation energies, in eV", "methods_and_checks": ["DFT, in supercells of 120 to 224 sites, with the screened hybrid HSE06, r²SCAN with 1/ε∞ of exact exchange (DD-r²SCAN), the middle-range hybrid HISS and plain r²SCAN. Each has its own band edges and its own curves, along the line between the two charges' minima. A small v is a vacancy. These missed their lab check: 20 in HSE06, mostly in GaN, were too large by 0.17 eV on average (53% of their mean), as an offset and not a factor, though changes within a host were good to 28%."], "members": [{"member": "(+1/0)", "note": "Its own record has further notes.", "HSE06": 0.83, "DD-r²SCAN": 0.82, "HISS": 0.88, "r²SCAN": 0.79}, {"member": "(0/-1)", "HSE06": 0.94, "DD-r²SCAN": 0.9, "HISS": 1.01, "r²SCAN": 0.86}], "agreement": {"margin": 0.03, "all methods": {"on_each_member's_sign": {"agree": 2, "disagree": 0}, "on_each_pair's_order": {"disagree": 0}}, "DD-r²SCAN against HSE06": {"on_each_member's_sign": {"agree": 2, "disagree": 0}, "on_each_pair's_order": {"disagree": 0}, "mean_difference": -0.025, "mean_absolute_difference_as_percent_of_the_mean_size": 2.8, "mean_absolute_difference_in_changes_between_members_as_percent_of_their_mean_size": 27.3}, "HISS against HSE06": {"on_each_member's_sign": {"agree": 2, "disagree": 0}, "on_each_pair's_order": {"disagree": 0}, "mean_difference": 0.06, "mean_absolute_difference_as_percent_of_the_mean_size": 6.8, "mean_absolute_difference_in_changes_between_members_as_percent_of_their_mean_size": 18.2}, "r²SCAN against HSE06": {"on_each_member's_sign": {"agree": 2, "disagree": 0}, "on_each_pair's_order": {"disagree": 0}, "mean_difference": -0.06, "mean_absolute_difference_as_percent_of_the_mean_size": 6.8, "mean_absolute_difference_in_changes_between_members_as_percent_of_their_mean_size": 36.4}}}, {"quantity": "the classical barrier to capturing an electron, in eV, where the level is in the gap and the curves give one under 2.5", "methods_and_checks": ["DFT, in supercells of 120 to 224 sites, with the screened hybrid HSE06, r²SCAN with 1/ε∞ of exact exchange (DD-r²SCAN), the middle-range hybrid HISS and plain r²SCAN. Each has its own band edges and its own curves, along the line between the two charges' minima. A small v is a vacancy. These missed their lab check: half of 16 in HSE06 were 0.12 to 2.3 eV where the measured activation energy is under 0.09, so a high one doesn't show that the real capture is slow."], "members": [{"member": "(+1/0)", "note": "Its own record has further notes. HSE06's, DD-r²SCAN's, HISS's and r²SCAN's rest on an extended curve.", "r²SCAN": 0.07}, {"member": "(0/-1)", "r²SCAN": 0.0}]}, {"quantity": "the classical barrier to capturing a hole, in eV, where the level is in the gap and the curves give one under 2.5", "methods_and_checks": ["DFT, in supercells of 120 to 224 sites, with the screened hybrid HSE06, r²SCAN with 1/ε∞ of exact exchange (DD-r²SCAN), the middle-range hybrid HISS and plain r²SCAN. Each has its own band edges and its own curves, along the line between the two charges' minima. A small v is a vacancy. These missed their lab check: half of 16 in HSE06 were 0.12 to 2.3 eV where the measured activation energy is under 0.09, so a high one doesn't show that the real capture is slow."], "members": [{"member": "(+1/0)", "note": "Its own record has further notes. DD-r²SCAN's rests on an extended curve.", "HSE06": 0.01, "DD-r²SCAN": 0.0, "HISS": 0.0, "r²SCAN": 0.03}, {"member": "(0/-1)", "note": "HSE06's, DD-r²SCAN's and HISS's rest on an extended curve.", "HSE06": 0.0, "DD-r²SCAN": 0.05, "HISS": 0.01, "r²SCAN": 0.0}], "agreement": {"margin": 0.03, "all methods": {"on_each_member's_sign": {"agree": 0, "disagree": 0, "too_close_to_tell": 2}, "on_each_pair's_order": {"agree": 0, "disagree": 0}}, "DD-r²SCAN against HSE06": {"on_each_member's_sign": {"agree": 0, "disagree": 0, "too_close_to_tell": 2}, "on_each_pair's_order": {"agree": 0, "disagree": 0}, "mean_difference": 0.02, "mean_absolute_difference_as_percent_of_the_mean_size": null, "mean_absolute_difference_in_changes_between_members_as_percent_of_their_mean_size": null}, "HISS against HSE06": {"on_each_member's_sign": {"agree": 0, "disagree": 0, "too_close_to_tell": 2}, "on_each_pair's_order": {"agree": 0, "disagree": 0}, "mean_difference": 0.0, "mean_absolute_difference_as_percent_of_the_mean_size": null, "mean_absolute_difference_in_changes_between_members_as_percent_of_their_mean_size": null}, "r²SCAN against HSE06": {"on_each_member's_sign": {"agree": 0, "disagree": 0, "too_close_to_tell": 2}, "on_each_pair's_order": {"agree": 0, "disagree": 0}, "mean_difference": 0.01, "mean_absolute_difference_as_percent_of_the_mean_size": null, "mean_absolute_difference_in_changes_between_members_as_percent_of_their_mean_size": null}}}]}